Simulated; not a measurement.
{"formula": "MoTe3", "space_group": "P2_1/c", "property": "refractive index and optical absorption", "method": {"name": "r²SCAN+rVV10 by independent particles, moved to HSE06's gap, without excitons, local fields, phonons or spin–orbit coupling", "program": "dft", "known_error": "We have no test on magnets, and in our tests on 54 other crystals with direct gaps over 1.2 eV, it missed the refractive index measured below the gap by 3% on average."}, "notes": ["Spin–orbit coupling, which is left out, may change the gap and this spectrum.", "The onsets share the error of HSE06's gap. In our one test on a magnet of a 4d or 5d metal HSE06's gap was about 2 eV wider than the measured one, and in 44 magnetic insulators of 3d metals it missed by 0.7 eV on average.", "The remaining notes are on the crystal's structure and ground state.", "r²SCAN+rVV10 can choose the wrong magnetic order, or give one to a crystal that really has none."], "caution": "Some of these results are doubtful; see the notes after them.", "structure": {"cell": {"a": 8.119, "b": 10.866, "c": 11.326, "beta": 117.22}, "sites": [["Mo", "4e", 0.0003, -0.0003, 0.1377], ["Mo", "4e", 0.0293, 0.743, 0.5097], ["Te", "4e", 0.1841, 0.1223, 0.3875], ["Te", "4e", 0.1831, 0.1213, 0.7317], ["Te", "4e", 0.2668, 0.0996, 0.088], ["Te", "4e", 0.2753, 0.5609, 0.0887], ["Te", "4e", 0.2843, 0.6613, 0.4382], ["Te", "4e", 0.2848, 0.6628, 0.7501]], "relaxed_in": "r²SCAN+rVV10", "starting_structure": "a guess, made by putting other elements into another crystal's structure, and relaxing or resizing it with learned potentials"}, "values": {"refractive_index_at_long_wavelengths": 4.63, "electronic_permittivity": 21.4, "refractive_index_at_589_nm": 4.24, "refractive_index_at_589_nm_by_polarisation": {"perpendicular to the bc plane": 3.53, "along b": 4.48, "along c": 4.66}, "birefringence_at_long_wavelengths": 1.674, "birefringence_at_589_nm": 1.129, "abbe_number": null, "onset_of_direct_absorption_at_1_per_μm_eV": 0.51, "onset_above_band_gap_eV": 0.03, "onset_of_direct_absorption_at_10_per_μm_eV": 0.87, "direct_absorption_at_589_nm_per_μm": 34, "efficiency_of_an_ideal_solar_cell_0.5_μm_thick_by_direct_absorption_percent": 13.5}, "ground_state": {"method": "r²SCAN+rVV10", "program": "dft", "energy_above_hull_meV_per_atom": 58, "magnetic_order": "antiferromagnetic"}, "notes_on_the_results": {"notes": ["Every transition is moved up by 0.28 eV, which makes the least direct gap 0.49 eV, as in HSE06. That is also its band gap, to within 0.02 eV.", "The transition across r²SCAN+rVV10's least direct gap, at Γ, is forbidden or nearly so: its Kane energy 2|p|²/m is under 0.01 eV. The first transition at that point whose mean Kane energy is 1 eV or more lies 1.48 eV higher.", "The polarisations' onsets lie close together: their spread, from where one reaches 1 per μm to where all do, is 0.05 eV.", "Up to 7 eV, the mean ε₂, smoothed by 0.1 eV, has a peak of 17 at 3.2 eV.", "Light of 589 nm lies above the direct gap, so the index there is the real part of a complex one, which we haven't tested and which can change fast with the wavelength. The mean index doesn't rise from 656 nm to 486, where it is 4.26 and 3.91, so it has no Abbe number.", "Sunlight (AM1.5G) offers 66.8 mA/cm² above the band gap of 0.48 eV, of which a film 500 nm thick on a mirror, with no reflection at its front, absorbs 64.8. With only the radiative loss of a perfect absorber with that gap, a film's efficiency would be 13.5%. That is as uncertain as the absorption near the edge.", "The shift exceeds the gap that it corrects, so the strength of the absorption near the edge is uncertain. Where that absorption is strong, the index is uncertain too, even at long wavelengths. In a magnet one shift for all transitions is crude, and those within an ion's own shell, which colour many such crystals, are missing. Local fields would lower the index and the absorption most for light polarised perpendicular to its layers. In our tests on four layered semiconductors, that index less the one within the layers was 0.2 to 0.6 too high, so a large birefringence may be half the real one, and a small one many times too small or of the wrong sign. If p, d or f levels of Te form a band edge, spin–orbit coupling mixes them, which can brighten a weak or forbidden transition, though not one that parity forbids.", "HSE06 can hold up moments and open a false gap in a compound of a 4d or 5d metal that is really a metal, as many ruthenates and molybdates are.", "The remaining notes are on the crystal's structure and ground state.", "The ground state's band edges weren't searched for again with spin–orbit coupling, so its gap with that may be too wide.", "Calculated moments can open a gap as narrow as this crystal's in one that is really a metal, as r²SCAN's do in TaSe₂, though a real gap may also be wider."]}, "run_times": {"this_property": ["HSE06 single point with band energies, 3 runs (32 atoms, 8 k-points, bands at 5 k-points, spin-polarised): 3.2 to 4.5 min each on 32 vCPUs (AMD EPYC), summing to 12 min.", "PBEsol+U single point, 8 runs (32 atoms, 4 k-points, spin-polarised): 35 to 45 s each on 4 vCPUs (AMD EPYC), summing to 5.5 min.", "PBEsol+U search for the lowest filling of the orbitals (32 atoms, 4 k-points, spin-polarised, light settings): 7.1 min on 4 vCPUs (AMD EPYC).", "r²SCAN+rVV10 single point with independent-particle optics (32 atoms, 48 k-points, 24-point k-mesh for the optics, 446 bands, k·p interpolation between the k-points, spin-polarised): 4.9 min on 16 vCPUs (AMD EPYC).", "r²SCAN+rVV10 single point with independent-particle optics (32 atoms, 48 k-points, 1 k-point for the optics, 81 empty bands, spin-polarised): 8.3 min on 16 vCPUs (AMD EPYC).", "Together these used 11 vCPU-hours."]}}